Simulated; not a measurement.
{"formula": "Y4Si2O7S3", "space_group": "I4_1/amd", "property": "point defect", "of": {"defect": "N on O's site", "site": ["O", "8e", 0, 0.25, 0.1482]}, "method": {"name": "DD-RSH-CAM supercell at one k-point, with the atoms held where r²SCAN left them after a search in PBEsol, and corrected for its size", "program": "VASP 6.6.1, with our DFT code for the band gap and the permittivities, and pydefect 0.10.1 for the correction", "known_error": "Four deep acceptors' levels were 0.4 to 1.2 eV deeper than measured."}, "notes": ["Only the nearest neighbours are listed, so longer bonds may be left out.", "In our tests on nine oxides of Zn, Cd or main-group metals, DD-RSH-CAM's gap was always wider than the measured one, by 0.7 eV on average. So this gap may be too wide, and levels may lie nearer one edge or both than is given.", "The remaining notes are on the crystal's structure and ground state.", "The gap in r²SCAN is typically 20 to 30% too narrow, by our tests."], "caution": "Some of these results are doubtful; see the notes after them.", "values": {"host_band_gap_eV": 4.2, "stable_charges": null, "transition_levels": [{"charges": "+3/+1", "above_valence_band_eV": null, "below_conduction_band_eV": null}, {"charges": "+1/-1", "above_valence_band_eV": 1.42, "below_conduction_band_eV": 2.77}]}, "structure": {"origin_choice": 2, "cell": {"a": 11.674, "c": 13.638}, "sites": [["Y", "16g", 0.1718, 0.4218, 0.875], ["Y", "16h", 0, 0.0136, 0.3409], ["Si", "16h", 0, 0.1249, 0.0961], ["O", "8e", 0, 0.25, 0.1482], ["O", "16h", 0, 0.0178, 0.1738], ["O", "32i", 0.1224, 0.1089, 0.0415], ["S", "4a", 0, 0.75, 0.125], ["S", "4b", 0, 0.25, 0.375], ["S", "16f", 0.3535, 0, 0]], "relaxed_in": "r²SCAN", "starting_structure": "a measured one from the Crystallography Open Database"}, "ground_state": {"method": "r²SCAN", "program": "our DFT code", "energy_above_hull_meV_per_atom": 0, "magnetic_order": "none"}, "notes_on_the_results": {"notes": ["Charges from +3 to −1 were calculated, in a supercell of 64 atoms whose images lie 10.7 Å apart. There, at one mean-value k-point, away from Γ, VASP relaxed 19 defect structures with PBEsol, and then, with r²SCAN, the best at each charge that the defect held. A relaxation stops, often at its first step in the second functional, once it is predicted to gain under 4 meV more in the first or 8 meV in the second, and that gain is counted. One that runs out of steps may have up to 50 meV left. The size correction (after Kumagai and Oba) uses a static permittivity of 16.4 to 19.5 by axis. Of three sites it is on the one that is lowest at a charge of −1, by 0.25 and 0.29 eV in PBEsol. Its other charges were started only there, and on another site its levels may differ.", "VASP then ran DD-RSH-CAM on five of the defect's structures and on the perfect cell, with the atoms held. Those are the states that were stable in r²SCAN or might become so, and the hybrid hasn't tested any other charge. The valence-band top is the perfect cell's highest level, moved by r²SCAN's step from its k-point to the true top, and the gap of 4.2 eV is DD-RSH-CAM's by our DFT code. DD-RSH-CAM's share of exact exchange falls from 100% at short range to 21% at long range, which is the inverse of the crystal's electronic permittivity, and is half way between at 0.3 Å.", "As the Fermi level rises through the gap, the defect's charge seems to go from +3 to +1, then −1. (+3/+1) isn't settled: at a charge of +2, its electron might trap itself in so polar a crystal, and no distortion that would trap it was calculated. Whatever that state's energy, the charges +3 and +1 cross 0.28 eV above the valence-band top and 3.92 eV below the conduction-band bottom. The charge of +1 may not be stable at all, since the state at a charge of +2 may lie lower. (+1/−1) lies 1.42 eV above the valence-band top and 2.77 eV below the conduction-band bottom. It takes more than one electron at once (negative U), and there the charge 0 lies 0.46 eV higher.", "Counting from the valence-band top, the study from r²SCAN's energies, in HSE06's gap of 3.5 eV, has (+1/0) at 0.75 eV; (0/−1) at 0.92 eV. That puts (+1/0) 2.79 eV and (0/−1) 2.61 eV below HSE06's conduction-band bottom. That study's energy at a charge of 0 isn't plain r²SCAN's, whose self-interaction tends to spread a carrier. The trapped hole's energy is taken from its orbital, as calculated in the same structure without that carrier.", "At a charge of −1, it has 2 Si at 1.64 Å and 1 Y at 2.40 Å, where O had 2 Si at 1.62 Å, and lies 0.4 Å off the site. At a charge of +1, it has 2 Si at 1.75 Å and 1 S at 1.77 Å, where O had 2 Si at 1.62 Å, and lies 0.4 Å off the site, and one S atom has moved 0.9 Å towards the defect's site. At a charge of +3, it has 2 Si at 1.73 to 1.75 Å and 1 S at 1.76 Å, where O had 2 Si at 1.62 Å, and lies 0.4 Å off the site, and one O atom has moved 1.0 Å off its site, and one O and one S have formed a bond of 1.78 Å.", "At a charge of +3, DD-RSH-CAM leaves a force of 0.9 eV/Å, net of any in the perfect cell, on an atom, so that state might gain up to some tenths of an eV by relaxing. With self-interaction taken out, the study in r²SCAN traps a hole 0.92 eV from the valence-band top, at a charge of 0. Methods can differ by half an eV or more on such a carrier, even on one structure."]}, "run_times": {"this_property": ["Our DFT code, r²SCAN DFPT permittivity and Born charges with their ground state (64 atoms, 16 k-points, further k-points of its own for the field's response): 68 s on 16 vCPUs (AMD EPYC).", "Our DFT code, RPA@r²SCAN dielectric matrix at one q-point with its ground state (64 atoms, 1 k-point, 3,876 empty bands, 100 eV screening cutoff): 4.9 min on 16 vCPUs (AMD EPYC).", "Our DFT code, DD-RSH-CAM single point (64 atoms, 16 k-points): 4.4 min on 32 vCPUs (AMD EPYC).", "Our DFT code, DD-RSH-CAM's screened stand-in single point with band energies (64 atoms, 16 k-points, bands at 1 k-point): 8.8 min on 32 vCPUs (AMD EPYC).", "Our DFT code, r²SCAN single point (64 atoms, 16 k-points): 24 s on 4 vCPUs (Intel Xeon 6975P-C).", "Our DFT code, HSE06 single point with band energies (64 atoms, 16 k-points, bands at 1 k-point): 4.5 min on 32 vCPUs (AMD EPYC).", "Our DFT code, r²SCAN single point with band energies (64 atoms, 3×3×3 k-mesh, bands at 4 k-points): 14 s on 16 vCPUs (AMD EPYC).", "Our DFT code, r²SCAN DFPT Γ-point phonons, permittivity and Born charges with their ground state (64 atoms, 16 k-points, further k-points of its own for the field's response): 3.7 min on 16 vCPUs (AMD EPYC).", "pydefect, finite-size charge corrections, 36 runs: 2 to 4 s each on 4 vCPUs (AMD EPYC), summing to 86 s.", "Its runs, timed or not, include those on the perfect crystal, and the semilocal search for the defect's structures."]}}